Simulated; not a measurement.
{"formula": "MoMnCo4", "space_group": "F-43m", "property": "orbital make-up of the electronic states", "method": {"name": "r²SCAN, with Löwdin's projections of the states", "program": "our DFT code", "known_error": "In our tests on 61 crystals, our DFT code and VASP agreed within 0.05 eV on a centre and 1 point on a share nine times in ten, but another choice of orbitals often changes a share by 10 to 60% of itself, and typically moves a centre by 0.1 eV, or by 0.3 for an early metal's d and 0.7 for a metal's p."}, "notes": ["Our DFT code projects the states on free atoms' orbitals, made orthogonal by Löwdin's method, and our own script averages over energy, so counts and shares are approximate.", "A shell's centre is the mean energy of the middle 80% of its filled states, over all its element's atoms, and its marks are the means around their 10% and 90% points. Its count includes its share of the bonds, so a formally empty shell has one too.", "Energies are from the Fermi level, and states are counted down to −12 eV, or −17 for Mo 4d. A shell may have gaps between its marks, so its centre is a mean and needn't be a level. Weight in a distant band can pull a mark far out, and the centre too.", "Densities of states are of both spins, and are converged to about 5%, except beside narrow peaks and in dips. Those at the Fermi level are averaged over about 0.1 eV, so beside a steep edge they take in its tail.", "The rest of the states lies in shells that aren't named, such as most elements' outer s, or in no orbital, as between the atoms. Most metals' empty p shells aren't projected on, so their neighbours' counts and shares take in part of that weight.", "The remaining notes are on the crystal's structure and ground state.", "r²SCAN puts the magnetic metals Cr, Fe and Co too low in energy beside many of their compounds, so one that has been made can seem unstable, most of all where that element is among its competing phases.", "r²SCAN can give a metal moments that are too large, or that the real one lacks, and can choose the wrong order."], "values": {"filled_shells": {"Mo 4d": {"electrons_per_atom": 5.4, "centre_eV": -3.01, "lower_mark_eV": -5.3, "upper_mark_eV": -0.6}, "Mn 3d": {"electrons_per_atom": 5.6, "centre_eV": -2.79, "lower_mark_eV": -4.7, "upper_mark_eV": -1.3}, "Co 3d": {"electrons_per_atom": 7.8, "centre_eV": -3.04, "lower_mark_eV": -5.0, "upper_mark_eV": -1.0}}, "states_at_the_fermi_level_per_eV_per_atom": 0.92, "mean_states_per_eV_per_atom_in_ranges_from_the_fermi_level": {"−1.5 to 0 eV": 0.74, "−0.3 to 0 eV": 0.63, "0 to 0.3 eV": 1.39, "0 to 1.5 eV": 1.22}, "shares_at_the_fermi_level_percent": {"Co 3d": 53, "Mo 4d": 27, "Mn 3d": 9, "the rest": 11}, "states_at_the_fermi_level_per_eV_per_atom_of_its_element": {"Mo 4d": 1.5, "Mn 3d": 0.48, "Co 3d": 0.73}}, "structure": {"cell": {"a": 6.613}, "sites": [["Mo", "4a", 0, 0, 0], ["Mn", "4c", 0.25, 0.25, 0.25], ["Co", "16e", 0.6239, 0.6239, 0.6239]], "relaxed_in": "r²SCAN", "starting_structure": "a calculated one from the Alexandria database"}, "ground_state": {"method": "r²SCAN", "program": "our DFT code", "energy_above_hull_meV_per_atom": 130, "magnetic_order": "ferrimagnetic"}, "notes_on_the_results": {"notes": ["Within 1.5 eV of the Fermi level the density of states, per eV and atom and averaged over about 0.1 eV, is highest (2.01) at +0.65 eV. It stays above half of that from +0.43 to +0.97 eV. Within 1.5 eV of the Fermi level it is lowest (0.52) at −1.00 eV."]}, "run_times": {"this_property": ["Our DFT code, r²SCAN single point with density of states (6 atoms, 9×9×9 k-mesh, 17×17×17 k-mesh for the density of states, spin-polarised): 56 s on 4 vCPUs (Intel Xeon)."]}}